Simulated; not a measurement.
{"formula": "SrMgPaN3", "space_group": "P2_1/m", "property": "refractive index and optical absorption", "method": {"name": "r²SCAN by independent particles, moved to HSE06's gap, without excitons, local fields, phonons or spin–orbit coupling", "program": "dft", "known_error": "In our tests on 54 crystals with direct gaps over 1.2 eV, it missed the refractive index measured below the gap by 3% on average, while Abbe numbers were about a quarter too high, and absorption near the edge was often only half the measured."}, "notes": ["If p, d or f levels of Pa form a band edge, spin–orbit coupling mixes them, which can brighten a weak or forbidden transition, though not one that parity forbids, and can shrink the spread between polarisations. r²SCAN misplaces the f levels of Pa, so the transitions from or to them are unreliable.", "The onsets share the error of HSE06's gap. In our three tests on gaps that end in an empty f level, HSE06 without spin–orbit coupling lay 0 to 1.1 eV above the measured optical gap.", "Coordinates of k are in the reciprocal axes of the conventional cell.", "The remaining notes are on the crystal's structure and ground state.", "Few compounds of Pa have been made, so a missing competing phase is likelier than usual.", "The gap in r²SCAN is typically 20 to 30% too narrow, by our tests.", "With spin–orbit coupling a gap in r²SCAN is usually too narrow, so it needn't be nearer the real one than the gap without."], "caution": "Some of these results are doubtful; see the notes after them.", "values": {"refractive_index_at_long_wavelengths": 2.36, "electronic_permittivity": 5.55, "refractive_index_at_589_nm": 2.48, "refractive_index_at_589_nm_by_polarisation": {"at 36° from a": 2.36, "at 48° from c": 2.48, "along b": 2.6}, "birefringence_at_long_wavelengths": 0.205, "birefringence_at_589_nm": 0.244, "abbe_number": 14, "onset_of_direct_absorption_at_1_per_μm_eV": 3.29, "onset_above_band_gap_eV": 0.21, "onset_of_direct_absorption_at_10_per_μm_eV": 3.68, "direct_absorption_at_589_nm_per_μm": 0, "efficiency_of_an_ideal_solar_cell_0.5_μm_thick_by_direct_absorption_percent": 2.3}, "structure": {"cell": {"a": 6.387, "b": 3.627, "c": 8.922, "beta": 102.19}, "sites": [["Sr", "2e", 0.1444, 0.25, 0.1927], ["Mg", "2e", 0.8365, 0.25, 0.4431], ["Pa", "2e", 0.368, 0.25, 0.8327], ["N", "2e", 0.043, 0.25, 0.6588], ["N", "2e", 0.5473, 0.25, 0.2853], ["N", "2e", 0.707, 0.25, 0.0083]], "relaxed_in": "r²SCAN", "starting_structure": "a calculated one from the Alexandria database"}, "ground_state": {"method": "r²SCAN", "program": "dft", "energy_above_hull_meV_per_atom": 69, "magnetic_order": "none"}, "notes_on_the_results": {"notes": ["Every transition is moved up by 0.83 eV, which makes the least direct gap 3.17 eV, as in HSE06. The band gap in HSE06 is 3.08 eV, and without phonons nothing is absorbed between the two.", "The transition across r²SCAN's least direct gap, at a point near k = (0.5, 0.39, 0), is weak: its Kane energy 2|p|²/m is 0.03 eV, as a mean over polarisations. The first transition at that point whose mean Kane energy is 1 eV or more lies 2.72 eV higher.", "Some polarisation reaches 1 per μm at 3.25 eV, and at 3.43 eV all of them do, a spread of 0.18 eV. The first polarisation lies along b and the last perpendicular to the ab plane, 90° apart.", "Up to 10 eV, the mean ε₂, smoothed by 0.1 eV, has peaks of 6.3 at 5.1 eV and 7.4 at 6.2 eV.", "Sunlight (AM1.5G) offers 1.5 mA/cm² above the band gap of 3.08 eV, of which a film 500 nm thick on a mirror, with no reflection at its front, absorbs 0.9 by direct transitions. With only the radiative loss of a perfect absorber with that gap, a film's efficiency would be 2.3%.", "Spin–orbit coupling, which is left out, narrows the least direct gap by 0.24 eV, and may move the onsets by as much."]}, "run_times": {"this_property": ["HSE06 single point with band energies (12 atoms, 48 k-points, bands at 9 k-points): 2.2 min on 16 vCPUs (Intel Xeon).", "r²SCAN single point with independent-particle optics (12 atoms, 80 k-points, 124 bands, k·p interpolation between the k-points): 1.9 min on 4 vCPUs (Intel Xeon).", "r²SCAN single point with independent-particle optics (12 atoms, 80 k-points, 1 k-point for the optics, 53 empty bands): 31 s on 4 vCPUs (Intel Xeon).", "Together these used 46 vCPU-minutes."]}}